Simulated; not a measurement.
{"formula": "LiPd2Ge", "space_group": "Fm-3m", "property": "sound speeds, the Debye temperature, and rough estimates of the thermal conductivity", "method": {"name": "Christoffel's equation for sound, starting from the crystal as relaxed in r²SCAN", "program": "dft", "run_in": "r²SCAN", "by_quantity": ["Debye temperature, longitudinal speed of sound, transverse speed of sound: r²SCAN, from the elastic constants"], "in_general": "The elastic constants, from strained cells in the ground state's own method, give the speeds and the Debye temperature. Cahill's model gives the conductivity of a glass, and Slack's formula a rough one for the crystal, with no scattering calculated and the anharmonicity guessed from Poisson's ratio. In our test on 51 measured crystals, with r²SCAN's elastic constants, Slack's was typically off by a factor of 2.6, either way. The ground state's own program gives the stresses. Our own scripts fit the elastic constants to them, and apply the published formulas."}, "values": {"longitudinal_sound_speed_of_a_polycrystal_in_km/s": 4.5, "shear_sound_speed_of_a_polycrystal_in_km/s": 1.95, "Debye_mean_of_the_sound_speeds_in_km/s": 2.07, "highest_sound_speed_in_any_direction_in_km/s": 5.1, "lowest_sound_speed_in_any_direction_in_km/s": 1.05, "acoustic_impedance_of_a_polycrystal_in_MRayl": 40.0, "Debye_temperature_from_the_elastic_constants_in_K": 258, "least_lattice_thermal_conductivity_at_300_K_by_Cahill's_model_in_W/(m_K)": 0.75, "lattice_thermal_conductivity_at_300_K_by_Slack's_formula_in_W/(m_K)": null}, "structure": {"cell": {"a": 6.025}, "sites": [["Li", "4a", 0, 0, 0], ["Pd", "8c", 0.25, 0.25, 0.25], ["Ge", "4b", 0.5, 0.5, 0.5]], "relaxed_in": "r²SCAN", "starting_structure": "a calculated one from the Materials Project"}, "notes_on_the_results": {"notes": ["Sound, from the elastic constants by the DFT code's r²SCAN: in a polycrystal 4.50 km/s lengthwise and 1.95 in shear, from a bulk modulus of 135 GPa, a shear modulus of 33.6 GPa and a density of 8.88 g/cm³. Its acoustic impedance is 40.0 MRayl.", "The three waves' speeds in km/s are 4.09, 2.84 and 2.84 along a. Over all directions they range from 1.05 to 5.10.", "Debye temperature: 258 K, from a mean speed of 2.07 km/s, which is over the single crystal's directions and weights the slowest waves most.", "Cahill's model gives 0.75 W/(m K) at 300 K for the conductivity that its lattice would have as a glass, which is roughly the least that it could have.", "In r²SCAN it is a metal, whose electrons carry and scatter heat, so Slack's estimate is left out."]}, "run_times": {"this_calculation": ["r²SCAN relaxation in a fixed cell for the elastic constants (4 atoms, 17×17×17 k-mesh, 3 steps): 10 s on one H100 GPU.", "r²SCAN relaxation in a fixed cell for the elastic constants (4 atoms, 17×17×17 k-mesh, 3 steps): 26 s on 16 vCPUs (AMD EPYC).", "Together these used 6.9 vCPU-minutes and 10 s of an H100."]}}